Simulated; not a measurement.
{"series": "Loss of NEt2 from M(MeCp)(NEt2)3 as a radical, in the gas", "what_changes": "the central atom, M", "about": "These values are gathered from the members' own records, and the series may have further members that aren't given here. A pair of members is compared in the methods that have both. The methods disagree on it if two put it in opposite orders, each by more than any stated margin, and it's otherwise too close to tell if one is within that margin. Signs are counted likewise. A percentage is null where the mean size is within the margin. Agreement between methods doesn't show that they're right.", "quantities": [{"quantity": "the reaction's enthalpy at 298 K, in kJ/mol", "methods_and_checks": ["Single points, in Gaussian bases, on PBE0-D3(BJ) structures, with shared vibrational and spin–orbit terms. CCSD(T) is in a triple-zeta basis, with MP2's correction to quadruple zeta. A member may never have been made. The check that follows covers only the members that are marked as within it. On 30 measured transition metals' bond enthalpies (nearly all to F, Cl or methyl, and none of them to Zr or Hf), ωB97M-V is off by a mean of 18 kJ/mol (4.8%), and passes the marks that were set beforehand."], "members": [{"member": "Ti(MeCp)(NEt2)3", "ωB97M-V": 246.1, "PBE0-D3(BJ)": 242.6, "r²SCAN-D4": 255.9, "ωB97M(2)": 280.0}, {"member": "Zr(MeCp)(NEt2)3", "ωB97M-V": 342.6, "PBE0-D3(BJ)": 325.0, "r²SCAN-D4": 315.4, "ωB97M(2)": 349.2}, {"member": "Hf(MeCp)(NEt2)3", "ωB97M-V": 374.6, "PBE0-D3(BJ)": 351.3, "r²SCAN-D4": 341.1, "ωB97M(2)": 379.6}], "agreement": {"margin": 4.0, "all methods": {"on_each_member's_sign": {"agree": 3, "disagree": 0}, "on_each_pair's_order": {"agree": 3, "disagree": 0}}, "PBE0-D3(BJ) against ωB97M-V": {"on_each_member's_sign": {"agree": 3, "disagree": 0}, "on_each_pair's_order": {"agree": 3, "disagree": 0}, "mean_difference": -14.8, "mean_absolute_difference_as_percent_of_the_mean_size": 4.6, "mean_absolute_difference_in_changes_between_members_as_percent_of_their_mean_size": 15.4}, "r²SCAN-D4 against ωB97M-V": {"on_each_member's_sign": {"agree": 3, "disagree": 0}, "on_each_pair's_order": {"agree": 3, "disagree": 0}, "mean_difference": -17.0, "mean_absolute_difference_as_percent_of_the_mean_size": 7.3, "mean_absolute_difference_in_changes_between_members_as_percent_of_their_mean_size": 33.7}, "ωB97M(2) against ωB97M-V": {"on_each_member's_sign": {"agree": 3, "disagree": 0}, "on_each_pair's_order": {"agree": 3, "disagree": 0}, "mean_difference": 15.2, "mean_absolute_difference_as_percent_of_the_mean_size": 4.7, "mean_absolute_difference_in_changes_between_members_as_percent_of_their_mean_size": 22.5}}}, {"quantity": "the length of the bond that breaks, in Å", "methods_and_checks": ["Relaxed in PBE0-D3(BJ), in the DFT code. On 33 measured gas-phase bond lengths, PBE0-D3(BJ) is off by a mean of 0.009 Å (0.5%), and passes the marks that were set beforehand."], "members": [{"member": "Ti(MeCp)(NEt2)3", "PBE0-D3(BJ)": 1.939}, {"member": "Zr(MeCp)(NEt2)3", "PBE0-D3(BJ)": 2.079}, {"member": "Hf(MeCp)(NEt2)3", "PBE0-D3(BJ)": 2.063}]}]}